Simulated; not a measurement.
{"formula": "C12H12Br2N8", "space_group": "C2/c", "property": "Bader charges", "method": {"name": "r²SCAN+rVV10, with Bader's analysis of the density", "program": "our DFT code", "known_error": "In our tests on over 100 crystals, our DFT code's and VASP's mean charges of an element differed by 0.01 e in the median, and by about 0.3 e at most, in perchlorates, where our DFT code's match a calculation with all the electrons."}, "notes": ["Sites are numbered by element in the order of the structure's list, and are given only where an element's atoms differ by 0.05 e or more.", "A Bader charge is not an oxidation state: in a salt it's usually smaller, and in an alloy it also counts how the atoms share the space.", "Our own script averages the atoms' charges, and gives any maximum of the density on a bond between two like atoms of a non-metal or metalloid to those atoms.", "The remaining notes are on the crystal's structure and ground state.", "In a crystal of molecules, the gap in r²SCAN+rVV10 was typically 35 to 45% narrower than by G₀W₀ in our tests."], "values": {"mean_charges_e": {"C": 0.22, "H": 0.1, "N": -0.43, "Br": -0.17}, "charges_of_unlike_sites_e": {"C1": -0.02, "C2": -0.02, "C3": -0.02, "C4": 0.01, "C5": 1.01, "C6": -0.03, "C7": 0.36, "N1": -0.67, "N2": -0.36, "N3": -0.64, "N4": -0.07}, "mean_basin_volumes_Å3": {"C": 9.5, "H": 6.3, "N": 12.8, "Br": 37.2}}, "structure": {"cell": {"a": 15.506, "b": 11.132, "c": 8.775, "beta": 100.82}, "sites": [["C", "4e", 0, 0.0809, 0.25], ["C", "4e", 0, 0.8303, 0.25], ["C", "8f", 0.0598, 0.0189, 0.3592], ["C", "8f", 0.0594, 0.1067, 0.8608], ["C", "8f", 0.1199, 0.1689, 0.9821], ["C", "8f", 0.1298, 0.4578, 0.2813], ["C", "8f", 0.2056, 0.4089, 0.2152], ["H", "4e", 0, 0.1781, 0.25], ["H", "4e", 0, 0.7328, 0.25], ["H", "8f", 0.0697, 0.4606, 0.1945], ["H", "8f", 0.1062, 0.0672, 0.4452], ["H", "8f", 0.1453, 0.4543, 0.8327], ["H", "8f", 0.223, 0.4741, 0.1328], ["H", "8f", 0.2369, 0.1087, 0.6957], ["N", "8f", 0.1163, 0.2854, 0.0157], ["N", "8f", 0.1827, 0.2965, 0.1338], ["N", "8f", 0.1868, 0.1132, 0.0778], ["N", "8f", 0.2257, 0.1953, 0.1734], ["Br", "8f", 0.1042, 0.3539, 0.4484]], "relaxed_in": "r²SCAN+rVV10", "starting_structure": "a measured one from the Crystallography Open Database"}, "ground_state": {"method": "r²SCAN+rVV10", "program": "our DFT code", "energy_above_hull_meV_per_atom": 337, "magnetic_order": "none"}, "notes_on_the_results": {"notes": ["The remaining notes are on the crystal's structure and ground state.", "Its volume ends 6% smaller than in the measured structure from which it began. The calculation leaves out thermal and zero-point expansion."]}, "run_times": {"this_property": ["Our DFT code, r²SCAN+rVV10 single point with Bader charges (68 atoms, 60 k-points): 50 s on 16 vCPUs (Intel Xeon)."]}}